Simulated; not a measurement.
{"formula": "LiYNpS4", "space_group": "Imma", "property": "Mössbauer parameters", "of": {"nucleus": "237Np"}, "method": {"name": "r²SCAN+rVV10", "program": "dft", "known_error": "In our tests its isomer shifts missed 6 measured ones by 6 mm/s on average, of a range of 92."}, "notes": ["The parameters are for atoms at rest. They are calculated with harder PAW data than usual. Velocities are for the γ ray of 59.54 keV. The coupling is eQVzz, for the ground level's tabulated quadrupole moment Q of +3886 mb (Stone, IAEA, INDC(NDS)-0833, 2021).", "The isomer shift is against NpAl₂, from the density at the nucleus by a straight line that is fitted to the measured shifts of 6 sites. So few sites, of which only one is in a metal, make the known error itself unsure. The one of Np(VI) was missed by 16 mm/s when it was left out of the fit. We haven't compared this nucleus's calculated couplings with measured ones.", "Spin–orbit coupling is left out, which can move the gradients at and beside Np. In our tests it moved some heavy elements' by next to nothing, and Bi's in Bi₂Se₃ by over half.", "The gradients are those of the magnetic state, whose order, uneven filling of the orbitals or slight distortion can give a site a gradient or an asymmetry that the structure's symmetry forbids.", "The remaining notes are on the crystal's structure and ground state.", "A partly filled 5f shell has several states in r²SCAN, and a calculation can end in one that is up to 0.1 eV per atom above the lowest, with another gap and another ranking of the magnetic orders.", "The ground state's moments on neptunium are the spins alone, without the orbital moments that spin–orbit coupling brings. The real moments on neptunium, and their order, may be quite different, or they may vanish.", "r²SCAN puts the filled 5f levels of neptunium too high and the empty ones too low, so the real gap may be much wider than r²SCAN's.", "With spin–orbit coupling a gap in r²SCAN+rVV10 is usually too narrow, so it needn't be nearer the real one than the gap without.", "r²SCAN+rVV10 can choose the wrong magnetic order, or give one to a crystal that really has none."], "values": {"sites": {"Np": {"isomer_shift_mm_per_s": -4, "quadrupole_coupling_mm_per_s": null}}}, "structure": {"cell": {"a": 7.825, "b": 8.01, "c": 11.103}, "sites": [["Li", "4e", 0, 0.25, 0.6337], ["Y", "4c", 0.25, 0.25, 0.25], ["Np", "4a", 0, 0, 0], ["S", "8h", 0, 0.013, 0.2411], ["S", "8i", 0.2342, 0.25, 0.0036]], "relaxed_in": "r²SCAN+rVV10", "starting_structure": "a calculated one from the Alexandria database"}, "ground_state": {"method": "r²SCAN+rVV10", "program": "dft", "energy_above_hull_meV_per_atom": 47, "magnetic_order": "antiferromagnetic"}, "notes_on_the_results": {"notes": ["At Np the calculation gives a quadrupole coupling eQVzz of −18.79 mm/s, from Vzz = −9.60 at 54° to its shortest bond (to S) and η = 0.77, with Vzz in 10²¹ V/m².", "No quadrupole coupling is given as a value, since the f shell may be partly filled, and this calculation can't be relied on for which of its orbitals are filled.", "No hyperfine field is given, since at Np it usually comes mostly from the 5f electrons' orbital moment, which needs spin–orbit coupling."]}, "run_times": {"this_property": ["r²SCAN+rVV10 single point with electric field gradients, stopped by an error (28 atoms, 64 k-points, spin-polarised, 800 eV cutoff): 31 min on 16 vCPUs (Intel Xeon).", "r²SCAN+rVV10 single point with electric field gradients (28 atoms, 64 k-points, spin-polarised, 800 eV cutoff): 13 min on 16 vCPUs (Intel Xeon).", "Together these used 12 vCPU-hours."]}}